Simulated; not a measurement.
{"formula": "TlAc2PuO8", "space_group": "P2/m", "property": "band gap", "method": {"name": "HSE06, without phonons or spin–orbit coupling", "program": "dft", "known_error": "We have no test on such magnets, and in our tests on four magnetic dioxides of actinides HSE06 missed the measured gap by 0.3 eV on average."}, "notes": ["Whether the gap is direct is judged in the zone of the magnetic cell, which is twice as large as the crystal's primitive cell and folds its bands.", "Spin–orbit coupling, which is left out, splits a partly filled f shell, and may change this gap markedly.", "The remaining notes are on the crystal's structure and ground state.", "A partly filled 5f shell has several states in r²SCAN, and a calculation can end in one that is up to 0.1 eV per atom above the lowest, with another gap and another ranking of the magnetic orders.", "r²SCAN puts the filled 5f levels of plutonium too high and the empty ones too low, so the real gap may be much wider than r²SCAN's, as it was by 1.5 to 2 eV in our tests of three dioxides.", "r²SCAN can choose the wrong magnetic order, or give one to a crystal that really has none."], "caution": "The crystal's structure or ground state is in some doubt; see the notes after the results.", "values": {"band_gap_eV": 2.85, "gap_type": "indirect, but nearly direct", "least_direct_gap_eV": 2.87, "band_gap_with_spin_orbit_eV": null}, "structure": {"cell": {"a": 4.371, "b": 8.07, "c": 5.542, "beta": 98.35}, "sites": [["Tl", "1a", 0, 0, 0], ["Ac", "2l", 0.5, 0.2583, 0.5], ["Pu", "1b", 0, 0.5, 0], ["O", "2m", 0.3643, 0, 0.2546], ["O", "2n", 0.3985, 0.5, 0.2112], ["O", "4o", 0.0735, 0.3057, 0.7733]], "relaxed_in": "r²SCAN", "starting_structure": "a calculated one from the Alexandria database"}, "ground_state": {"method": "r²SCAN", "program": "dft", "energy_above_hull_meV_per_atom": 47, "band_gap_eV": 1.61, "band_gap_with_spin_orbit_eV": 1.35, "magnetic_order": "antiferromagnetic", "kind_of_order_is_decided_in_this_method": false}, "notes_on_the_results": {"notes": ["HSE06 with spin–orbit coupling isn't set up here for magnets. The change that the coupling makes in r²SCAN would leave a gap of 2.59 eV, but what it does to this partly filled shell there needn't hold in HSE06.", "The remaining notes are on the crystal's structure and ground state.", "The ground state's moments on plutonium are the spins alone, without the orbital moments that spin–orbit coupling brings. The real moments on plutonium, and their order, may be quite different, or they may vanish.", "The magnetic order is undecided, since the lowest states are too close to rank with confidence.", "The gap depends on the order: in r²SCAN and on the same k-points, another state, with a net moment of 1.0 μB per formula unit, has a gap that is 0.12 eV narrower."]}, "run_times": {"this_property": ["HSE06 single point with band energies (24 atoms, 10 k-points, bands at 5 k-points, spin-polarised): 8.6 min on 32 vCPUs (Intel Xeon).", "PBEsol+U single point, 2 runs (24 atoms, 12 k-points, spin-polarised): 47 to 57 s each on 4 vCPUs (Intel Xeon).", "PBEsol+U search for the lowest filling of the orbitals (24 atoms, 12 k-points, spin-polarised, light settings): 90 s on 4 vCPUs (Intel Xeon).", "HSE06 single point (24 atoms, 10 k-points, spin-polarised): 7.1 min on 16 vCPUs (Intel Xeon).", "Together these used 6.7 vCPU-hours."]}}